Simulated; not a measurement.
{"formula": "MoSn2", "space_group": "P6_222", "property": "pair of antisites", "of": {"defect": "Mo and Sn on each other's sites", "charge": 0}, "method": {"name": "r²SCAN supercell, relaxed in a fixed cell", "program": "dft", "known_error": "It wasn't checked against measurement; in our tests larger cells changed it by up to 0.52 eV, and may change it by more where the two atoms aren't neighbours or leave their sites."}, "notes": ["Two nearby atoms of unlike elements, from among Mo and Sn, were exchanged in a supercell of 54 atoms that repeats every 9.5 Å, and all atoms were relaxed in the fixed cell.", "An element's sites are numbered in the order in which the structure lists them.", "The values leave out spin–orbit coupling.", "The remaining notes are on the crystal's structure and ground state.", "r²SCAN puts grey tin, the reference for Sn, about 0.1 eV per atom too far below white tin, the metal (against the real difference in Mehl et al., arXiv:2010.07168). So a metal's formation energy can be about 0.1 eV too high for each Sn atom, as our fit to measured intermetallics also finds, with a wide scatter. That changes its energy above the hull only where elemental Sn is a competing phase."], "structure": {"cell": {"a": 5.512, "c": 14.242}, "sites": [["Mo", "3a", 0, 0, 0], ["Mo", "3c", 0.5, 0, 0], ["Sn", "6f", 0.5, 0, 0.3968], ["Sn", "6j", 0.1673, 0.3346, 0.5]], "relaxed_in": "r²SCAN", "starting_structure": "a calculated one from the Materials Project"}, "values": {"energy_to_exchange_two_nearby_atoms_eV": 2.83}, "ground_state": {"method": "r²SCAN", "program": "dft", "energy_above_hull_meV_per_atom": 61, "magnetic_order": "none"}, "notes_on_the_results": {"notes": ["The cheapest pair is Mo2–Sn2 (2.86 Å), whose exchange takes 2.83 eV.", "The mean distance to the atoms that were nearest to each site goes from 2.85 to 3.09 Å with Sn on Mo2's site (3 Mo and 7 Sn, which end at 2.71 to 3.58 Å) and from 3.00 to 3.00 Å with Mo on Sn2's site (3 Mo and 4 Sn, which end at 2.48 to 4.38 Å). Those atoms are each site's nearest before the swap, and needn't be so afterwards. The distances that shorten by 0.4 Å or more, to under 3.6 Å, are 1 Mo–Sn from 3.51 to 2.75 Å and 1 Mo–Sn from 3.51 to 2.92 Å. In all, 1 Sn and 1 Mo move by 0.8 to 0.9 Å.", "A learned potential (PET-OMat) gave DFT its first guesses, and found no other low minimum by pushing the atoms around this pair, leaving aside any in which it goes back. Also relaxed: Mo1–Sn1 (2.90 Å), 0.17 eV higher; Mo1–Sn2 (2.86 Å), 0.24 eV higher; Mo2–Sn1 (2.90 Å), 0.26 eV higher. That comparison is only on the relaxation's coarser k-points."]}, "run_times": {"this_property": ["The learned potential PET-OMat, relaxations of a supercell with an antisite pair (54 atoms, 4 defect positions): 28 s on 16 vCPUs (Intel Xeon).", "r²SCAN relaxation in a fixed cell, 5 runs (54 atoms, 18 k-points): from 50 s (5 steps) to 3.2 min (6 steps) on 16 vCPUs, summing to 9.0 min.", "r²SCAN single point, 9 runs: from 22 s (18 atoms, 432 k-points) to 7.0 min (54 atoms, 18 k-points, spin-polarised) on 16 vCPUs (Intel Xeon), summing to 29 min.", "r²SCAN single point (18 atoms, 54 k-points): 25 s on 4 vCPUs (Intel Xeon).", "Together these used 10 vCPU-hours.", "Its runs, timed or not, include those on the perfect crystal."]}}